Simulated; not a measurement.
{"formula": "Ti5B6", "space_group": "Cmmm", "property": "surface energy and work function", "of": {"face": "(0 2 1)", "terminations": ["Ti, with Ti at 0.35 Å, Ti at 0.72 Å and B at 1.05 Å beneath it as cut", "Ti, with Ti at 0.37 Å and B at 0.71 Å beneath it as cut"]}, "method": {"name": "r²SCAN on a slab", "program": "dft", "known_error": "In our r²SCAN tests, work functions were 0.2 eV too low on average and up to 0.7 (37 faces of 16 crystals), and five elements' mean surface energies within 21% of measurement; compounds' are untested."}, "notes": ["The surface stress is rough: in our test on one face of a metal, it went from 0.8 to 1.9 N/m with the mesh and the thickness.", "The cut breaks 51.2 Ti–B (2.33 to 2.44 Å) and 37.0 Ti–Ti (2.86 to 3.26 Å) bonds per nm², for the two new faces together.", "The slab's two sides differ, so its energy and stress are their means, and any pair of numbers is in the order of the terminations.", "The slab is bare and stoichiometric. A learned potential (PET-OMat) chose its cut and starting positions, from which r²SCAN relaxed it, with its middle held. A reconstruction may have been missed, and no other thickness was tried."], "values": {"mean_surface_energy_J_per_m2": 3.83, "work_function_eV": [3.38, 2.92], "mean_tensile_surface_stress_averaged_over_directions_N_per_m": 1.4, "outer_atoms_move_out_from_slab_middle_A": [{"Ti": -0.17}, {"Ti": -0.14}]}, "structure": {"cell": {"a": 3.037, "b": 22.204, "c": 3.265}, "sites": [["Ti", "2a", 0, 0, 0], ["Ti", "4i", 0, 0.3857, 0], ["Ti", "4j", 0, 0.1948, 0.5], ["B", "4i", 0, 0.2722, 0], ["B", "4j", 0, 0.0816, 0.5], ["B", "4j", 0, 0.4603, 0.5]], "relaxed_in": "r²SCAN", "starting_structure": "a calculated one, made by putting other elements into a structure from the Materials Project or the Crystallography Open Database and relaxing it with the learned potential PET-OMat", "slab": {"atoms": 44, "thickness_A": 12.5, "surface_cell": {"a": 3.04, "b": 11.67, "gamma": 97.5}}}, "ground_state": {"method": "r²SCAN", "program": "dft", "energy_above_hull_meV_per_atom": 3, "magnetic_order": "none"}, "notes_on_the_results": {"notes": ["Another cut of this face gives 3.82 J/m²."]}, "run_times": {"this_property": ["The learned potential PET-OMat, first guess at the structure, which DFT may not use (11 atoms): 9 s on 4 vCPUs (AMD EPYC).", "The learned potential PET-OMat, screening and relaxations of candidate slabs, 3 runs (at most 112 atoms): from 52 s (1 face) to 7.2 min (15 faces) on 16 vCPUs (AMD EPYC), summing to 9.3 min.", "r²SCAN relaxation in a fixed cell (11 atoms, 144 k-points, cell with vacuum, 6 steps): 35 s on 4 vCPUs (Intel Xeon 6975P-C).", "r²SCAN relaxation in a fixed cell, 3 runs (cell with vacuum): from 68 s (44 atoms, 48 k-points, 5 steps) to 2.3 min (88 atoms, 24 k-points, 6 steps) on 16 vCPUs (Intel Xeon), summing to 5.6 min.", "r²SCAN single point, 4 runs (11 atoms): from 22 s (306 k-points, cell with vacuum) to 81 s (1,890 k-points) on 4 vCPUs, summing to 3.5 min.", "r²SCAN single point, 3 runs (cell with vacuum): from 97 s (44 atoms, 90 k-points) to 2.8 min (88 atoms, 54 k-points) on 16 vCPUs (Intel Xeon), summing to 6.6 min.", "r²SCAN single point (22 atoms, 1,134 k-points): 4 s on one H100 GPU.", "Together these used 6.0 vCPU-hours and 4 s of an H100.", "These runs were for 4 cuts of its faces together."]}}